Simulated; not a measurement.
{"formula": "K2NaAlSb2", "space_group": "Ibam", "property": "effective masses", "method": {"name": "r²SCAN+rVV10 without spin–orbit coupling or phonons, as the bare bands' conductivity masses, averaged over each edge's carriers at 300 K", "program": "The DFT code and BoltzTraP2 26.3.1", "known_error": "In our tests against HSE06 with spin–orbit coupling, r²SCAN's mean masses were 8% off for the electrons of 12 semiconductors and 13% off for the holes of nine, which were mostly too light."}, "notes": ["A carrier's mass is the harmonic mean over directions.", "The distance to the next band is the least at one k-point, among the states within 0.1 eV of the edge.", "Spin–orbit coupling on its heavy atoms can change the masses markedly.", "Coordinates of k are in the reciprocal axes of the conventional cell.", "The remaining notes are on the crystal's structure and ground state.", "The gap in r²SCAN+rVV10 is typically 20 to 30% too narrow, by our tests."], "caution": "Some of these results are doubtful; see the notes after them.", "structure": {"cell": {"a": 7.031, "b": 15.71, "c": 6.923}, "sites": [["K", "8j", 0.2335, 0.1714, 0], ["Na", "4a", 0, 0, 0.25], ["Al", "4b", 0.5, 0, 0.25], ["Sb", "8j", 0.2067, 0.4006, 0]], "relaxed_in": "r²SCAN+rVV10", "starting_structure": "a calculated one from the Open Quantum Materials Database"}, "values": {"electron_mass_mₑ": 0.65, "electron_masses_by_direction_mₑ": {"along c": 0.54, "along a": 0.68, "along b": 0.77}, "electron_density_of_states_mass_mₑ": 1.0, "effective_density_of_conduction_states_at_300_K_per_cm3": 2.5e+19, "conduction_bottom_at": "near k = (0, 1, 0.24)", "distance_to_the_next_conduction_band_eV": 0.95, "hole_mass_mₑ": 1.8, "hole_masses_by_direction_mₑ": {"along c": 0.81, "along a": 2.3, "along b": 33}, "hole_density_of_states_mass_mₑ": 4.5, "effective_density_of_valence_states_at_300_K_per_cm3": 2.4e+20, "valence_top_at": "near k = (0.52, 0.11, 0)", "distance_to_the_next_valence_band_eV": 0.04}, "ground_state": {"method": "r²SCAN+rVV10", "program": "dft", "energy_above_hull_meV_per_atom": 0, "magnetic_order": "none"}, "notes_on_the_results": {"notes": ["With spin–orbit coupling the valence top is at Γ, so the holes' masses may differ from these."]}, "run_times": {"this_property": ["r²SCAN+rVV10 single point with band energies, 6 runs (12 atoms, 32 k-points): from 5 s (bands at 32 k-points) to 22 s (bands at 210 k-points) on 16 vCPUs, summing to 77 s.", "r²SCAN+rVV10 single point with band energies (12 atoms, 32 k-points, bands at 2 k-points): 9 s on 4 vCPUs (Intel Xeon).", "BoltzTraP2, band interpolation and Boltzmann transport (12 atoms, 6 bands, 586 irreducible k-points): 13 s on 4 vCPUs (AMD EPYC).", "Together these used 22 vCPU-minutes."]}}